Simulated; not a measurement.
{"formula": "Ca2Pt3GaAl4", "space_group": "P-4m2", "property": "electric field gradients and quadrupole couplings", "method": {"name": "r²SCAN", "program": "dft", "known_error": "These runs use's own PAW data, which differ from the ground state's."}, "notes": ["The gradients are for atoms at rest. Vzz is the tensor's principal value of largest size. A coupling is the size of eQVzz/h, for the isotope's tabulated quadrupole moment Q (Stone, IAEA, INDC(NDS)-0833, 2021). A site's number counts its element's sites in the structure's order.", "Spin–orbit coupling is left out, which can move the gradients at and beside Pt. In our tests it moved some heavy elements' by next to nothing, and Bi's in Bi₂Se₃ by over half.", "At Ca, Ga, Al1, Al2 and Al3, a coarser mesh of k-points may change the gradient by up to a quarter, or by 0.04 × 10²¹ V/m² where it is small."], "caution": "Some of these results are doubtful; see the notes after them.", "values": {"sites": {"Ca": {"Vzz_1e21_V_per_m2": 1.64, "asymmetry": 0.27, "isotope": "43Ca", "quadrupole_coupling_size_MHz": 1.62, "highest_NQR_line_MHz": 0.345}, "Pt1": {"Vzz_1e21_V_per_m2": -3.14, "asymmetry": 0.0, "Vzz_axis": "along c"}, "Pt2": {"Vzz_1e21_V_per_m2": -11.2, "asymmetry": 0.2, "Vzz_axis": "along c (towards a neighbouring Al)"}, "Ga": {"Vzz_1e21_V_per_m2": -4.81, "asymmetry": 0.0, "isotope": "69Ga", "quadrupole_coupling_size_MHz": 19.9, "highest_NQR_line_MHz": 9.95}, "Al1": {"Vzz_1e21_V_per_m2": -0.17, "asymmetry": 0.0, "isotope": "27Al", "quadrupole_coupling_size_MHz": 0.59, "highest_NQR_line_MHz": 0.177}, "Al2": {"Vzz_1e21_V_per_m2": -0.13, "asymmetry": 0.0, "isotope": "27Al", "quadrupole_coupling_size_MHz": 0.464, "highest_NQR_line_MHz": 0.139}, "Al3": {"Vzz_1e21_V_per_m2": 1.35, "asymmetry": 0.87, "isotope": "27Al", "quadrupole_coupling_size_MHz": 4.8, "highest_NQR_line_MHz": 1.3}}}, "structure": {"cell": {"a": 4.195, "c": 10.706}, "sites": [["Ca", "2g", 0, 0.5, 0.2496], ["Pt", "1a", 0, 0, 0], ["Pt", "2g", 0, 0.5, 0.6308], ["Ga", "1b", 0.5, 0.5, 0], ["Al", "1c", 0.5, 0.5, 0.5], ["Al", "1d", 0, 0, 0.5], ["Al", "2g", 0, 0.5, 0.8635]], "relaxed_in": "r²SCAN", "starting_structure": "a calculated one from the Alexandria database"}, "ground_state": {"method": "r²SCAN", "program": "dft", "energy_above_hull_meV_per_atom": 53, "magnetic_order": "none"}, "notes_on_the_results": {"notes": ["At Pt1, a coarser mesh of k-points changes the gradient by 18%.", "By Löwdin's projections in the DFT code, Pt1's d orbitals hold 9.06 electrons, and dxy + dx²−y² − (dxz + dyz)/2 − dz² is −0.02, with z along the axis of Vzz; Pt2's d orbitals hold 9.10 electrons, and dxy + dx²−y² − (dxz + dyz)/2 − dz² is +0.04, with z along the axis of Vzz. These counts move charge from anions to cations, so they compare only between sites with like neighbours, and to about 0.03 electron. A positive imbalance makes Vzz more positive, but uneven p orbitals, which aren't counted, often outweigh it.", "The gradient at Pt1 and Pt2 is what is left of large parts that cancel.", "We haven't compared a gradient at Pt1 and Pt2 with measurement, so the known error doesn't cover it.", "Where the asymmetry is near 1, Vzz's sign and axis say little."]}, "run_times": {"this_property": ["r²SCAN single point with electric field gradients (10 atoms, 2,250 k-points): 4.2 min on 4 vCPUs (Intel Xeon).", "r²SCAN single point with electric field gradients on a coarser k-mesh as a check (10 atoms, 968 k-points): 81 s on 4 vCPUs (Intel Xeon).", "r²SCAN single point (10 atoms, 486 k-points): 40 s on 4 vCPUs (Intel Xeon).", "Together these used 25 vCPU-minutes."]}}